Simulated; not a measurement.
{"formula": "LaPd3P", "space_group": "Aea2", "property": "relaxed structure and formation energy", "method": {"name": "r²SCAN", "program": "dft", "known_error": "On compounds other than oxides and halides in our tests, it missed measured formation enthalpies by 0.06 eV per atom and volumes by 1.6% on average. Its competing phases and elements may have used any of our builds. Put on one zero, their energies agreed within 0.13 meV per atom in nine of ten, but about one magnetic run in fifty ended in another state."}, "notes": ["The hull is built from a list of measured and predicted phases of these elements, in the same method. Most of those were relaxed by a learned potential and then loosely by DFT, which in a few left the potential's cell as it was.", "In our tests the cohesive energies of 22 transition metals missed by 0.4 eV per atom on average, and a compound carries its elements' errors in proportion.", "The states at the Fermi level are averaged over about 0.1 eV.", "A label such as La1 counts that element's sites, in the structure's order.", "The formation energy is relative to double hcp La, fcc Pd (ferromagnetic in r²SCAN, unlike the real metal; the moments lower that metal by about 10 meV per Pd atom) and black P (measured enthalpies usually start from red P or else from white P, which lies higher).", "Our list of phases has no other structure of this formula, so none was compared."], "structure": {"cell": {"a": 9.033, "b": 9.138, "c": 9.085}, "sites": [["La", "4a", 0, 0, 0], ["La", "4a", 0, 0, 0.4587], ["Pd", "8b", 0.0518, 0.2261, 0.7161], ["Pd", "8b", 0.2182, 0.448, 0.2269], ["Pd", "8b", 0.2233, 0.2476, 0.9934], ["P", "8b", 0.1914, 0.1884, 0.2545]], "relaxed_in": "r²SCAN", "before_relaxation": {"source": "a guess, made by putting other elements into another crystal's structure, and relaxing or resizing it with learned potentials", "space_group": "Aea2", "cell": {"a": 9.026, "b": 9.223, "c": 8.981}, "sites": [["La", "4a", 0, 0, 0], ["La", "4a", 0, 0, 0.455], ["Pd", "8b", 0.0503, 0.2202, 0.7138], ["Pd", "8b", 0.2191, 0.4437, 0.2302], ["Pd", "8b", 0.2283, 0.2504, 0.9866], ["P", "8b", 0.1904, 0.1829, 0.2448]]}}, "values": {"formation_energy_eV_per_atom": -0.986, "energy_above_hull_meV_per_atom": 0, "cohesive_energy_eV_per_atom": 4.91, "band_gap_eV": 0.0, "states_at_fermi_level_per_eV_per_atom": 0.19, "unenhanced_sommerfeld_coefficient_mJ_per_K2_per_mol_of_atoms": 0.44, "density_g_per_cm3": 8.66, "volume_Å3_per_atom": 18.75, "magnetic_order": "none", "dimensions_of_bonding": 3, "is_polar": true, "nearest_neighbours_Å": {"Pd–P": 2.36, "La–Pd": 3.03, "La–P": 3.07}, "neighbours": {"La1": "12 Pd at 3.03 to 3.40 Å and 2 P at 3.36 Å [4 more P at 3.96 to 4.01 Å]", "La2": "2 P at 3.07 Å and 12 Pd at 3.08 to 3.39 Å", "Pd1": "2 P at 2.36 and 2.37 Å (160° apart), 6 Pd at 2.87 to 3.21 Å and 4 La at 3.16 to 3.37 Å", "Pd2": "2 P at 2.36 and 2.40 Å (161° apart), 5 Pd at 2.80 to 3.08 Å and 4 La at 3.17 to 3.34 Å", "Pd3": "2 P at 2.37 and 2.45 Å (151° apart), 5 Pd at 2.80 to 3.21 Å and 4 La at 3.03 to 3.40 Å", "P": "6 Pd at 2.36 to 2.45 Å and 2 La at 3.07 and 3.36 Å [PPd₆La₂ triangular dodecahedron]"}, "lowest_mixture_of_other_formulas": [{"formula": "La2Pd8P", "space_group": "Amm2", "share_of_atoms": 0.55, "formation_energy_eV_per_atom": -0.81, "structure_is_from": "OQMD"}, {"formula": "La2Pd4P3", "space_group": "I-4m2", "share_of_atoms": 0.45, "formation_energy_eV_per_atom": -1.188, "structure_is_by_analogy": true}], "energy_above_that_mixture_meV_per_atom": -6}, "notes_on_the_results": {"notes": ["DFT reaches this structure both by itself and after a learned potential has taken the relaxation's first steps. No distortion of lower symmetry was looked for, except any that an order of spins or orbitals brings, so the crystal may be unstable against one.", "The relaxed crystal is itself among the listed phases, one built by analogy with a form of CaPd₃P.", "No lower state came from starting with parallel spins.", "It has no gap, as the valence and conduction bands overlap, by at least 0.57 eV."]}, "run_times": {"relaxation_and_ground_state": ["The learned potential PET-MAD, first guess at the structure, which DFT may not use (20 atoms): 11 s on 4 vCPUs (Intel Xeon).", "r²SCAN single point, 3 runs (20 atoms): from 30 s (108 k-points, light settings) to 68 s (32 k-points, spin-polarised) on 4 vCPUs (Intel Xeon), summing to 2.7 min.", "r²SCAN single point, 3 runs (20 atoms): from 20 s (108 k-points, spin-polarised, light settings) to 24 s (256 k-points) on 16 vCPUs (AMD EPYC), summing to 64 s.", "r²SCAN relaxation, 2 runs (20 atoms): 13 s (36 k-points, 5 steps) and 58 s (108 k-points, 9 steps) on 16 vCPUs.", "r²SCAN single point with band energies, 4 runs (20 atoms, 108 k-points): from 21 s (bands at 22 k-points) to 2.1 min (bands at 335 k-points) on 16 vCPUs, summing to 3.5 min.", "Together these used 1.7 vCPU-hours."]}}